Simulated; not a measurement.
{"formula": "KLuBeS3", "space_group": "Cmcm", "property": "refractive index and optical absorption", "method": {"name": "r²SCAN by independent particles, moved to HSE06's gap, without excitons, local fields, phonons or spin–orbit coupling", "program": "dft", "known_error": "In our tests on 54 crystals with direct gaps over 1.2 eV, it missed the refractive index measured below the gap by 3% on average, while Abbe numbers were about a quarter too high, and absorption near the edge was often only half the measured."}, "notes": ["The onsets share the error of HSE06's gap. In our tests on 150 semiconductors to which it gave 1 to 4 eV, HSE06 missed the measured gap by 0.3 eV on average, and was up to about 1 eV too narrow in ionic ones.", "Coordinates of k are in the reciprocal axes of the conventional cell.", "The remaining notes are on the crystal's structure and ground state.", "The gap in r²SCAN is typically 20 to 30% too narrow, by our tests."], "structure": {"cell": {"a": 3.797, "b": 14.034, "c": 10.196}, "sites": [["K", "4c", 0, 0.2586, 0.25], ["Lu", "4a", 0, 0, 0], ["Be", "4c", 0, 0.5397, 0.25], ["S", "4c", 0, 0.9461, 0.25], ["S", "8f", 0, 0.3808, 0.5777]], "relaxed_in": "r²SCAN", "starting_structure": "a calculated one from the Open Quantum Materials Database"}, "values": {"refractive_index_at_long_wavelengths": 2.12, "electronic_permittivity": 4.5, "refractive_index_at_589_nm": 2.2, "refractive_index_at_589_nm_by_polarisation": {"along a": 2.24, "along b": 2.11, "along c": 2.23}, "birefringence_at_long_wavelengths": 0.107, "birefringence_at_589_nm": 0.129, "abbe_number": 21, "onset_of_direct_absorption_at_1_per_μm_eV": 3.73, "onset_above_band_gap_eV": 0.14, "onset_of_direct_absorption_at_10_per_μm_eV": 4.43, "direct_absorption_at_589_nm_per_μm": 0, "efficiency_of_an_ideal_solar_cell_0.5_μm_thick_by_direct_absorption_percent": 0.4}, "ground_state": {"method": "r²SCAN", "program": "dft", "energy_above_hull_meV_per_atom": 43, "magnetic_order": "none"}, "notes_on_the_results": {"notes": ["Every transition is moved up by 0.60 eV, which makes the least direct gap 3.68 eV, as in HSE06. The band gap in HSE06 is 3.59 eV, and without phonons nothing is absorbed between the two.", "The transition across r²SCAN's least direct gap, at the zone-boundary point k = (0, 1, 0), is weak: its Kane energy 2|p|²/m is 0.97 eV, as a mean over polarisations (2.9 along a, 0.00 along b and 0.00 along c). The first transition at that point whose mean Kane energy is 1 eV or more lies 0.83 eV higher.", "Some polarisation reaches 1 per μm at 3.69 eV, and at 4.32 eV all of them do, a spread of 0.63 eV. By axis, it is first reached at 3.69 eV along a, 4.32 eV along b and 4.05 eV along c.", "Up to 11 eV, the mean ε₂, smoothed by 0.1 eV, has peaks of 1.4 at 4.5 eV, 6.6 at 5.6 eV and 8.0 at 8.2 eV."]}, "run_times": {"this_property": ["HSE06 single point with band energies (12 atoms, 48 k-points, bands at 1 k-point): 20 s on 16 vCPUs (Intel Xeon).", "r²SCAN single point with independent-particle optics (12 atoms, 81 k-points, 115 bands, k·p interpolation between the k-points): 69 s on 4 vCPUs (Intel Xeon).", "r²SCAN single point with independent-particle optics (12 atoms, 81 k-points, 1 k-point for the optics, 34 empty bands): 25 s on 4 vCPUs (Intel Xeon).", "Together these used 12 vCPU-minutes."]}}